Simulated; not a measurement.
{"formula": "Mn23FeO32", "space_group": "P-1", "property": "relaxed structure and formation energy", "method": {"name": "r²SCAN+U (U = 1.7 eV on Mn and 2.5 eV on Fe)", "program": "dft", "known_error": "On oxides and halides with a U in our tests, it missed measured formation enthalpies by 0.03 eV per atom and volumes by 1% on average. Its competing phases and elements may have used any of our builds. Put on one zero, their energies agreed within 0.13 meV per atom in nine of ten, but about one magnetic run in fifty ended in another state."}, "notes": ["A learned potential took the relaxation's first steps, and DFT finished it. No distortion of lower symmetry was looked for, except any that an order of spins or orbitals brings, so the crystal may be unstable against one.", "The hull is built from a list of measured and predicted phases of these elements, in the same method. Most of those were relaxed by a learned potential and then loosely by DFT, which in a few left the potential's cell as it was.", "The energies of the metals with a U, and of O₂, F₂ and Cl₂, each have a shift that is fitted to measured formation enthalpies.", "A label such as Mn1 counts that element's sites, in the structure's order.", "The formation energy is relative to Mn's fitted energy, Fe's fitted energy and O₂'s fitted energy.", "Our list of phases has no other structure of this formula, so none was compared.", "The relaxed crystal is itself among the listed phases, one from the Materials Project.", "In our tests on oxides, the gap in r²SCAN with a U missed measured ones by 0.5 eV on average, and was about as often too wide as too narrow.", "r²SCAN+U can choose the wrong magnetic order, or give one to a crystal that really has none."], "caution": "Some of these results are doubtful; see the notes after them.", "structure": {"cell": {"a": 6.258, "b": 10.276, "c": 10.28, "alpha": 105.17, "beta": 94.78, "gamma": 94.48}, "sites": [["Mn", "1a", 0, 0, 0], ["Mn", "1e", 0.5, 0.5, 0], ["Mn", "1f", 0.5, 0, 0.5], ["Mn", "2i", 0.0014, 0.5645, 0.1872], ["Mn", "2i", 0.0019, 0.9382, 0.312], ["Mn", "2i", 0.0066, 0.7477, 0.7478], ["Mn", "2i", 0.2442, 0.2508, 0.5038], ["Mn", "2i", 0.2489, 0.2501, 0.0008], ["Mn", "2i", 0.2516, 0.7507, -0.0009], ["Mn", "2i", 0.2548, 0.7507, 0.4994], ["Mn", "2i", 0.4913, 0.4357, 0.3138], ["Mn", "2i", 0.4989, 0.2504, 0.7513], ["Mn", "2i", 0.5013, 0.9373, 0.8115], ["Fe", "1g", 0, 0.5, 0.5], ["O", "2i", 0.0054, 0.1294, 0.8937], ["O", "2i", 0.0046, 0.1438, 0.3794], ["O", "2i", 0.01, 0.6425, 0.8769], ["O", "2i", 0.012, 0.6327, 0.3905], ["O", "2i", 0.2139, 0.3729, 0.3862], ["O", "2i", 0.2263, 0.1296, 0.1163], ["O", "2i", 0.229, 0.8651, 0.8777], ["O", "2i", 0.2395, 0.6311, 0.6159], ["O", "2i", 0.2708, 0.135, 0.6232], ["O", "2i", 0.2718, 0.372, 0.8864], ["O", "2i", 0.2733, 0.6356, 0.1205], ["O", "2i", 0.2743, 0.8723, 0.3847], ["O", "2i", 0.4888, 0.3574, 0.6231], ["O", "2i", 0.4902, 0.3723, 0.1082], ["O", "2i", 0.4945, 0.8571, 0.1203], ["O", "2i", 0.4991, 0.8703, 0.6062]], "relaxed_in": "r²SCAN+U (U = 1.7 eV on Mn and 2.5 eV on Fe)", "before_relaxation": {"source": "a calculated one from the Materials Project", "space_group": "P-1", "cell": {"a": 6.332, "b": 10.486, "c": 10.498, "alpha": 105.9, "beta": 94.44, "gamma": 94.27}, "sites": [["Mn", "1a", 0, 0, 0], ["Mn", "1e", 0.5, 0.5, 0], ["Mn", "1f", 0.5, 0, 0.5], ["Mn", "2i", 0.0002, 0.5632, 0.1871], ["Mn", "2i", 0.0002, 0.9376, 0.3125], ["Mn", "2i", 0.0038, 0.7487, 0.7491], ["Mn", "2i", 0.2474, 0.2512, 0.5019], ["Mn", "2i", 0.2498, 0.2501, 0.0003], ["Mn", "2i", 0.2504, 0.7501, 0], ["Mn", "2i", 0.2513, 0.7502, 0.4999], ["Mn", "2i", 0.4966, 0.4372, 0.3128], ["Mn", "2i", 0.5, 0.2497, 0.7502], ["Mn", "2i", 0.4999, 0.9369, 0.812], ["Fe", "1g", 0, 0.5, 0.5], ["O", "2i", 0.0064, 0.1287, 0.893], ["O", "2i", 0.007, 0.1435, 0.3785], ["O", "2i", 0.0075, 0.6427, 0.8782], ["O", "2i", 0.0081, 0.6311, 0.3922], ["O", "2i", 0.2172, 0.3726, 0.3851], ["O", "2i", 0.2281, 0.1297, 0.1154], ["O", "2i", 0.2285, 0.8648, 0.879], ["O", "2i", 0.2329, 0.631, 0.6155], ["O", "2i", 0.2715, 0.135, 0.6211], ["O", "2i", 0.2718, 0.3709, 0.8857], ["O", "2i", 0.2722, 0.6355, 0.1207], ["O", "2i", 0.2721, 0.8712, 0.3852], ["O", "2i", 0.4922, 0.357, 0.6218], ["O", "2i", 0.4927, 0.3714, 0.1075], ["O", "2i", 0.4935, 0.8574, 0.1213], ["O", "2i", 0.4952, 0.8707, 0.6068]]}}, "values": {"formation_energy_eV_per_atom": -2.043, "energy_above_hull_meV_per_atom": 3, "band_gap_eV": 1.25, "density_g_per_cm3": 4.81, "volume_Å3_per_atom": 11.29, "magnetic_order": "ferrimagnetic", "kind_of_order_is_decided_in_this_method": true, "net_moment_μB_per_formula_unit": 19.0, "dimensions_of_bonding": 3, "is_polar": false, "nearest_neighbours_Å": {"Mn–O": 1.92, "Fe–O": 1.98}, "neighbours": {"Mn1, Mn2, Mn3, Mn6, Mn7, Mn8, Mn9, Mn10 and Mn12": "6 O (4 at 1.92 to 1.97 and 2 at 2.26 to 2.32 Å) [MnO₆ octahedron, uneven bonds, angles 83 to 98°]", "Mn4, Mn5, Mn11 and Mn13": "4 O at 2.02 to 2.07 Å [MnO₄ tetrahedron, angles 104 to 115°]", "Fe": "6 O (2 at 1.98, 2 at 2.01 and 2 at 2.14 Å) [FeO₆ octahedron, angles 82 to 98°]", "O1 and O11": "4 Mn at 1.93 to 2.28 Å", "O2, O3, O6, O7, O9, O10, O12, O13, O14, O15 and O16": "4 Mn (3 at 1.92 to 2.05 and 1 at 2.28 to 2.32 Å)", "O4": "3 Mn (1 at 1.94, 1 at 2.02 and 1 at 2.26 Å) and 1 Fe at 1.98 Å", "O5": "3 Mn (1 at 1.96, 1 at 1.97 and 1 at 2.07 Å) and 1 Fe at 2.14 Å", "O8": "3 Mn (1 at 1.93, 1 at 2.02 and 1 at 2.27 Å) and 1 Fe at 2.01 Å"}, "shortest_distances_of_other_pairs_Å": {"Mn–Mn": 2.88, "Mn–Fe": 2.92}, "lowest_mixture_of_other_formulas": [{"formula": "Mn3O4", "space_group": "I4_1/amd", "share_of_atoms": 0.938, "formation_energy_eV_per_atom": -2.061}, {"formula": "MnFe2O4", "space_group": "Fd-3m", "share_of_atoms": 0.062, "formation_energy_eV_per_atom": -1.826}], "energy_above_that_mixture_meV_per_atom": 3}, "notes_on_the_results": {"notes": ["Through its 4 to 6 O, each Mn shares edges with 0 to 6 Mn and 0 to 1 Fe, and corners with 6 to 12 Mn (Mn–O–Mn 117 to 125°) and 0 to 2 Fe. Through its 6 O, Fe shares edges with 6 Mn, and corners with 6 Mn.", "In its magnetic order, a distortion shifts atoms by up to 0.01 Å, which is averaged out in the structure that is given.", "Occupations of the d shells' natural orbitals, out of 1 for each spin, with U = 2.5 eV on Fe and 1.7 eV on Mn: Mn1, majority 1.00 × 2, 0.99, 0.98, 0.47 and minority 0.25, 0.14, 0.09, 0.07, 0.06; Mn2, majority 1.00 × 2, 0.99, 0.98, 0.44 and minority 0.26, 0.15, 0.09, 0.08, 0.07; Mn3, majority 1.00 × 2, 0.99, 0.98, 0.47 and minority 0.25, 0.14, 0.09, 0.07 × 2; Mn4, majority 0.99 × 3, 0.98, 0.97 and minority 0.08, 0.07 × 2, 0.04, 0.03. Other sites are left out.", "The electrons with a U may settle in several states, and this is the lowest that a search found in this cell.", "Whether the band gap is direct is left open, since the calculated cell is nearly 4 copies of a smaller one, whose bands it folds together."]}, "run_times": {"relaxation_and_ground_state": ["The learned potential PET-OMat, first guess at the structure, which DFT may not use (56 atoms): 13 s on 4 vCPUs (AMD EPYC).", "r²SCAN+U single point, 88 runs (spin-polarised): from 15 s (56 atoms, 12 k-points, light settings) to 7.8 min (112 atoms, 45 k-points) on 16 vCPUs, summing to 73 min.", "r²SCAN+U search for the lowest filling of the orbitals, 3 runs (56 atoms, 6 k-points, spin-polarised, light settings): 54 s to 20 min each on 16 vCPUs (AMD EPYC), summing to 23 min.", "r²SCAN+U relaxation, 4 runs (spin-polarised): from 87 s (56 atoms, 16 k-points, 6 steps) to 8.6 min (56 atoms, 36 k-points, 8 steps) on 16 vCPUs (AMD EPYC), summing to 16 min.", "r²SCAN+U single point (56 atoms, 20 k-points, spin-polarised): 6.1 min on 16 vCPUs (AMD EPYC).", "r²SCAN+U single point with band energies, 3 runs (56 atoms, 90 k-points, spin-polarised): from 2.2 min (bands at 15 k-points) to 6.7 min (bands at 82 k-points) on 16 vCPUs, summing to 12 min.", "Together these used 34 vCPU-hours."]}}